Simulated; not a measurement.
{"formula": "Cs2Tl2HgSe4", "space_group": "P-1", "property": "electric field gradients and quadrupole couplings", "method": {"name": "r²SCAN+rVV10", "program": "dft", "known_error": "These runs use's own PAW data, which differ from the ground state's."}, "notes": ["The gradients are for atoms at rest. Vzz is the tensor's principal value of largest size. A coupling is the size of eQVzz/h, for the isotope's tabulated quadrupole moment Q (Stone, IAEA, INDC(NDS)-0833, 2021). A site's number counts its element's sites in the structure's order.", "Spin–orbit coupling is left out, which can move the gradients at and beside Tl and Hg. In our tests it moved some heavy elements' by next to nothing, and Bi's in Bi₂Se₃ by over half.", "We haven't compared a gradient at Tl and Hg with measurement, so the known error doesn't cover it.", "The remaining notes are on the crystal's structure and ground state.", "The gap in r²SCAN+rVV10 is typically 20 to 30% too narrow, by our tests."], "caution": "Some of these results are doubtful; see the notes after them.", "values": {"sites": {"Cs": {"Vzz_1e21_V_per_m2": -4.44, "asymmetry": 0.21, "isotope": "133Cs", "quadrupole_coupling_size_MHz": 0.368, "highest_NQR_line_MHz": 0.079}, "Tl": {"Vzz_1e21_V_per_m2": -18.9, "asymmetry": 0.81}, "Hg": {"Vzz_1e21_V_per_m2": -68.7, "asymmetry": 0.13, "Vzz_axis": "towards a neighbouring Se", "isotope": "201Hg", "quadrupole_coupling_size_MHz": 643, "highest_NQR_line_MHz": 323}, "Se1": {"Vzz_1e21_V_per_m2": 29.1, "asymmetry": 0.26}, "Se2": {"Vzz_1e21_V_per_m2": 57.7, "asymmetry": 0.33}}}, "structure": {"cell": {"a": 6.094, "b": 7.01, "c": 8.065, "alpha": 73.7, "beta": 89.18, "gamma": 71.3}, "sites": [["Cs", "2i", 0.1902, 0.2068, 0.4068], ["Tl", "2i", 0.3113, 0.3585, 0.8856], ["Hg", "1a", 0, 0, 0], ["Se", "2i", 0.3007, 0.8297, 0.8351], ["Se", "2i", 0.3695, 0.6441, 0.3903]], "relaxed_in": "r²SCAN+rVV10", "starting_structure": "a calculated one from the Alexandria database"}, "ground_state": {"method": "r²SCAN+rVV10", "program": "dft", "energy_above_hull_meV_per_atom": 45, "magnetic_order": "none"}, "notes_on_the_results": {"notes": ["Where the asymmetry is near 1, Vzz's sign and axis say little.", "The remaining notes are on the crystal's structure and ground state.", "Started from a learned potential's guess instead, DFT relaxes the crystal into another form, with space group P-1 and 33.73 Å³ per atom, which is 13 meV per atom lower, and which the energy above the hull doesn't count."]}, "run_times": {"this_property": ["r²SCAN+rVV10 single point with electric field gradients (9 atoms, 120 k-points): 66 s on 4 vCPUs (Intel Xeon)."]}}